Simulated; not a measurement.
{"fragment": "cyclo[CH(SiCl3)CHCHCHCH]", "formula": "SiC5H5Cl3", "face": "CoSi₂(111)", "about": "Part of a network of reactions for the thermal atomic layer deposition of CoSi2 on itself. The slab was cut from the crystal at rev-vdW-DF2's lattice (a = 5.349 Å), and is 10.7 Å thick, with its lowest 50% of atoms held and Si outermost. In rev-vdW-DF2 it had the lowest surface energy of 18 endings of 9 low-index faces that aren't polar, each in its smallest cell, at chemical potentials midway between those of the film's equilibria with its two neighbouring solids. In rev-vdW-DF2's tests of this slab with Cl, CO and an adatom, a finer k-mesh than the energies' moved an energy of adsorption by up to 0.02 eV (1.6%), a wider cell (where the site was the same) by 0.01 eV (1.2%), and more held layers by 0.09 eV (7.5%), where the percentages are of those energies' mean size.", "method": "Plane-wave PAW DFT. rev-vdW-DF2 made the structures and vibrations, from starts that learned potentials proposed, and r²SCAN+rVV10, optB88-vdW and RPBE are single points on those structures. optB88-vdW is close kin to rev-vdW-DF2, so their agreement shows little, and RPBE has no dispersion, so it binds large fragments too weakly. A star marks what is adsorbed. Each fragment is alone in its cell on a clean face, where a film that grows is crowded and rough. Energies are electronic, with no zero-point energy unless they say so. The slab is Co36Si72, with its lowest 54 atoms held, in a cell of 1.12 nm² by 30 Å, with a dipole correction. Its k-mesh is 2×2 shifted for structures and 3×3 shifted for energies, which are extrapolated from a Gaussian smearing of 0.2 eV. Each energy had a search for lower electronic states. rev-vdW-DF2's also tested for a magnet, and the other methods have spin only where it found one. Free molecules and solids were relaxed in rev-vdW-DF2 too, in cells and meshes of their own, and each method has one cutoff for them and the slab. Atoms count as bonded within 1.22 times the sum of their covalent radii plus 0.1 Å, and hollows of different stacking aren't told apart. Wavenumbers are with the slab held still, so by the reduced mass the stretch of a bond to one of its atoms is too low, by up to about half where that atom is much the lighter.", "search": "The learned potential PET-MAD relaxed 112 starts, which were made by bringing the free molecule down onto the face, so a form that lies behind a barrier isn't among them. It then tried 96 changes to the lowest. Another learned potential relaxed 144 more starts. DFT relaxed 5 of the proposed structures.", "known_errors": ["Against 9 binding energies of H, O and small molecules on Ru, Rh and Ir, derived from measurements, the mean absolute error was 0.33 eV (29% of the mean size) in rev-vdW-DF2, 0.49 (43%) in r²SCAN+rVV10, 0.33 (29%) in optB88-vdW and 0.29 (25%) in RPBE. In rev-vdW-DF2, all of them were too strong. RPBE's error is mostly that of NH₃ and two alkanes, which it binds too weakly or not at all. In rev-vdW-DF2, 7 differences between them of over 0.2 eV (0.61 on average) were 25% off, and 100% had the right sign. So rev-vdW-DF2 missed our pass mark (0.2 eV and 25%, with differences under 50% off and 85% right in sign). Trends between faces are barely tested. No measured case had a halogen, a precursor or a large ligand, or was on Mo or a compound.", "A random 75 early fragments were searched again, about three times as hard and from another seed. In rev-vdW-DF2 that found a state over 0.1 eV lower (3% of a mean formation energy) in 6 of them, by at most 0.8 eV. The larger ones among them had had about 50 to 65 starts on PET-MAD, where later ones have 112."], "adsorption_energy_eV": {"reaction": "cyclo[CH(SiCl3)CHCHCHCH](g) → cyclo[CH(SiCl3)CHCHCHCH]*", "rev-vdW-DF2": -0.77, "r²SCAN+rVV10": -0.87, "optB88-vdW": -0.86, "RPBE": 0.38, "range": "1.25 eV, 174% of their mean size (0.10 eV without RPBE)", "signs": "differ, but only by RPBE's"}, "formation_energy_eV": {"reaction": "3 HCl(g) + SiH4(g) + 5 CH4(g) → cyclo[CH(SiCl3)CHCHCHCH]* + 11 H2(g)", "rev-vdW-DF2": 2.67, "r²SCAN+rVV10": 3.21, "optB88-vdW": 2.46, "RPBE": 4.89, "range": "2.43 eV, 73% of their mean size (0.75 eV without RPBE)", "signs": "agree"}, "desorption": {"about": "Whole, by detailed balance with an ideal gas, assuming that every collision sticks with no barrier, on 15 sites a nm². It may react sooner. The adsorbate's atoms vibrate harmonically on a rigid slab, with imaginary modes and those under 50 cm⁻¹ raised to that, which understates the entropy of what is loosely bound.", "°C": [200, 300, 400], "rev-vdW-DF2_zero_point_change_on_adsorbing_eV": 0.01, "free_energy_of_adsorption_at_10_Pa_eV": {"rev-vdW-DF2": [0.62, 0.9, 1.18], "r²SCAN+rVV10": [0.52, 0.8, 1.07], "optB88-vdW": [0.53, 0.81, 1.09]}, "log10_rate_constant_per_s": {"rev-vdW-DF2": [10.4, 11.6, 12.5], "r²SCAN+rVV10": [9.3, 10.7, 11.7], "optB88-vdW": [9.4, 10.8, 11.8], "range": [1.1, 0.9, 0.8]}, "unbound_at_this_structure_or_too_weakly_bound_for_a_rate_in": ["RPBE"]}, "in_rev-vdW-DF2": {"bonded": "C to 1 Si", "bonds_to_the_slab_Å": {"C7–Si(s)": [2.2]}, "own_bonds_Å": {"Cl1–Si2": 2.05, "Si2–Cl3": 2.05, "Si2–Cl4": 2.04, "Si2–C5": 1.89, "C5–C7": 1.52, "C7–C9": 1.42, "C9–C11": 1.41, "C5–C13": 1.48, "C11–C13": 1.38}, "bader_charge_e": -0.07, "bader_charges_e": {"Cl1": -0.73, "Si2": 2.8, "Cl3": -0.73, "Cl4": -0.73, "C5": -0.65, "C7": -0.29, "C9": -0.01, "C11": -0.01, "C13": -0.05}, "work_function_eV": {"clean": 5.15, "with_it": 4.65}, "largest_move_of_a_slab_atom_Å": 0.05, "wavenumbers_cm-1": "15 18 25 51 55 73 90 130 149 162 190 205 227 269 352 489 535 572 580 702 746 786 811 827 883 922 944 981 1035 1059 1066 1091 1194 1256 1338 1393 1463 2851 3036 3114 3122 3136", "poses_and_their_eV_above_it_on_the_structures_mesh": [["C to 1 Si", 0.0], ["C to 1 Co and 1 Si (×2)", 0.09], ["C to 1 Si (×2)", 0.11], ["C to 1 Co; C to 1 Si", 0.16]], "structure_Å": "Cl1 0.00 0.00 3.54; Si2 -0.91 -1.76 4.07; Cl3 0.53 -3.15 4.50; Cl4 -2.08 -1.43 5.72; C5 -1.91 -2.39 2.59; H6 -1.11 -2.54 1.84; C7 -3.01 -1.41 2.24; H8 -2.84 -0.33 2.29; C9 -4.21 -1.98 2.72; H10 -5.17 -1.47 2.75; C11 -3.99 -3.33 3.08; H12 -4.77 -4.03 3.39; C13 -2.65 -3.63 2.95; H14 -2.18 -4.59 3.12; Si(s) -3.10 -1.48 0.04"}, "run_times": ["a search for a fragment's poses with the learned potential PET-MAD (122 atoms): 1,243 s on 16 vCPUs (AMD EPYC).", "relaxations with a learned potential, and not DFT (122 atoms): 25 s on one shared H100.", "rev-vdW-DF2 relaxation of a slab, 6 runs (108 to 122 atoms): 32 to 432 s each on 16 vCPUs (AMD EPYC).", "rev-vdW-DF2 single point on a slab, with a search for lower electronic states, 4 runs (108 to 122 atoms): 27 to 605 s each on 16 vCPUs (AMD EPYC).", "r²SCAN+rVV10 single point on a slab, with a search for lower electronic states, 2 runs (108 to 122 atoms): 159 to 344 s each on 16 vCPUs (AMD EPYC).", "optB88-vdW single point on a slab, with a search for lower electronic states, 2 runs (108 to 122 atoms): 43 to 96 s each on 16 vCPUs (AMD EPYC).", "RPBE single point on a slab, with a search for lower electronic states, 2 runs (108 to 122 atoms): 38 to 59 s each on 16 vCPUs (AMD EPYC).", "rev-vdW-DF2 force constants of an adsorbate by finite differences in the DFT code, 3 runs (122 atoms): 697 to 837 s each on 16 vCPUs (AMD EPYC)."]}